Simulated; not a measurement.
{"film": "amorphous Ga–Zn oxide (Ga:Zn = 2:1)", "defect": "one added H", "method": "Plane-wave PAW DFT in VASP 6.6.1, with the potentials In_d, Ga_d_GW, Zn, O and H, at 450 eV, in a periodic amorphous cell of about 72 metal atoms, made self-consistent at the one k-point (¼, ¼, ¼). Each run begins with a rough one in PBEsol, which in a charged cell gives a BRMIX warning, as it starts from neutral atoms. Every run is a single point at a structure that r²SCAN relaxed in our DFT code, in a cell that a learned potential had quenched. A defect's structure is a minimum from a search about one site. It needn't be the lowest there, nor its charge the stable one. The cell has one defect for about 100 O, and a uniform background cancels any charge. Its O are matched to the perfect film's by the least movement, which also names any vacant site, and a distance from the defect is from the nearest of that site and its H. The O K edge is the absorption of X-rays by one O's 1s electron, in the dipole approximation, as the mean of three polarisations. The cell is made self-consistent, without spin, with a whole 1s electron or half of one taken from that O and from the cell, in the meta-GGA r²SCAN or LAK. With that density held, the empty levels are found at four special k-points. A line's energy is its level, plus the cost in total energy of the whole hole in the same functional, plus one constant for each method, which puts crystalline ZnO's highest peak at 537.6 eV, the median of seven published spectra, which span 1.1 eV. Lines are Gaussians, 1 eV wide at half height, and there are no vibrations or excitations of a second electron. Everything is for 528 to 548 eV. The edge is where the cross-section first reaches 0.25 Mb, the mean energy is weighted by it, and a peak is a maximum that stands out by 3% of the highest. An initial-state shift is the depth of r²SCAN's 1s level with no hole, less the mean in the perfect cell. For that, the levels of the half of the atoms that lie furthest from the defect are aligned with the perfect cell's. The O is the hydroxyl's, or at a vacancy the one within 4 Å whose level the vacancy changes most, up or down. It's compared with the O at the same site of the perfect film. A film's spectrum would be the mean over all its O. The initial-state shifts aren't corrected for the charged defect's periodic images or background. In, Ga and Zn count as bonded to O within 2.65, 2.35 and 2.5 Å, and to H within 2.45, 2.2 and 2.25, and H to O within 1.3.", "film's_making": "The film is modelled by 8 cubic, periodic and stoichiometric cells of 168 atoms, with no surface and no hydrogen of their own. A learned potential cooled each from a melt, at 10 K/ps from 1,900 to 700 K, at no pressure. r²SCAN relaxed the cells to zero pressure, though a cube keeps a shear stress of about 1 GPa, and aged them: it put a vacancy (neutral, and +2) or a proton at each O, or a hydride beside each metal atom, relaxed, undid that and relaxed again, and kept any form that was over 0.04 eV lower with no O–O or metal–metal bond. A wider search can still find lower ones. A sputtered or ALD film isn't made so, and its structure may differ.", "known_errors": "At three sites in r²SCAN with a whole hole, a 3×3×3 mesh in place of the four k-points changed the cross-section by 1% on average, and moved the edge and peaks by at most 0.1 eV, though a faint peak can come or go. No larger cell was tried, and no second code has repeated a spectrum.", "lab_check": "Six measured peaks of crystalline β-Ga₂O₃, In₂O₃ and Mg(OH)₂ were compared with our nearest ones. On the scale that we had fixed beforehand, from the highest peaks of ZnO and MgO, r²SCAN's with a whole hole were 1.0 eV off on average, or 30% of the peaks' spacing, which misses our bar of 15%. That matched different peaks of MgO, so after seeing the spectra we set the scale here on ZnO alone. On it the miss is 0.5 eV (15%) with a whole hole in either functional, which is no fresh test. Half a hole does as well on the oxides, but gives no separate first peak in the hydroxide. The heights weren't checked, and we found no measured spectrum of a film like these or of a defect.", "series": "O K edges: added H atoms in amorphous Ga–Zn oxide (Ga:Zn = 2:1)", "cell": {"name": "cell 1, site 101", "atoms_with_no_defect": "Ga48 Zn24 O96", "side_Å": 12.83, "film's_density_g/cm³": 5.08}, "charge": "+1", "hydrogen_is": "a hydroxyl", "atoms_within_4_Å_of_the_defect_or_described_below,_by_their_numbers_in_this_cell,_xyz_in_Å": "H 168: 0.00 0.00 0.00; O 119: 0.58 -0.35 -0.74; O 138: -0.90 0.40 1.25; Zn 67: -1.29 -1.48 1.23; Ga 24: 1.95 0.89 -0.98; Zn 48: -0.17 -1.20 -2.31; O 110: -2.16 1.26 -1.21; Zn 66: -2.01 1.88 0.63; O 85: 0.90 2.13 -1.93; O 82: 2.40 1.75 0.54; Ga 21: -0.83 1.72 -2.39; Ga 14: -0.27 0.86 2.93; O 101: 0.28 -2.61 1.64; Zn 59: 1.02 3.03 1.04; O 125: -0.76 3.37 0.53; O 155: -0.76 0.30 -3.52; O 77: -2.35 -2.84 0.34; O 142: 3.26 -0.14 -1.80; O 132: -1.73 -2.21 -2.46; O 113: 0.94 2.27 2.89; O 107: -1.76 -1.20 3.22; O 143: 0.91 -0.29 3.74; Ga 10: 1.06 -2.05 3.23; O 76: 1.28 -2.29 -2.99", "O": "atom 119", "is": "a hydroxyl's O", "neighbours_(and_how_many_O_each_metal_has)": "Ga at 1.86 Å (4 O), Zn at 1.93 Å (4 O); H at 1.001 Å", "from_the_defect_Å": 1.0, "in_the_perfect_film": "Ga at 1.81 Å (4 O), Zn at 1.91 Å (4 O), Zn at 1.94 Å (4 O)", "moved_from_there_Å": 0.28, "initial-state_shift_in_r²SCAN_eV": 0.44, "of_which_the_change_from_the_perfect_film_eV": 0.89, "absorption_in_the_perfect_film": {"cross-section_in_Mb_at_every_0.5_eV_from_528_eV": {"r²SCAN, whole hole": "0.00 0.00 0.00 0.00 0.00 0.00 0.02 0.06 0.13 0.27 0.49 0.72 0.91 1.02 1.05 1.01 0.91 0.90 0.92 0.88 0.82 0.72 0.66 0.58 0.52 0.49 0.47 0.40 0.36 0.36 0.37 0.35 0.37 0.38 0.37 0.39 0.40 0.39 0.37 0.35 0.35", "r²SCAN, half a hole": "0.00 0.00 0.00 0.00 0.00 0.01 0.04 0.08 0.15 0.27 0.39 0.51 0.68 0.82 0.93 0.98 1.02 1.13 1.16 1.12 1.00 0.95 0.90 0.77 0.68 0.69 0.66 0.55 0.50 0.48 0.44 0.45 0.46 0.44 0.45 0.47 0.46 0.45 0.43 0.41 0.39", "LAK, whole hole": "0.00 0.00 0.00 0.00 0.00 0.00 0.02 0.07 0.16 0.33 0.57 0.78 0.92 1.01 1.00 0.92 0.85 0.88 0.90 0.84 0.76 0.67 0.63 0.56 0.49 0.46 0.44 0.38 0.36 0.36 0.36 0.35 0.37 0.37 0.36 0.37 0.38 0.37 0.35 0.34 0.34"}, "peaks_in_eV_(and_Mb)": {"r²SCAN, whole hole": "534.9 (1.05), 536.9 (0.92), 545.8 (0.40)", "r²SCAN, half a hole": "536.8 (1.16), 545.5 (0.47)", "LAK, whole hole": "534.7 (1.02), 536.8 (0.91), 545.9 (0.38)"}, "edge_eV": {"r²SCAN, whole hole": 532.44, "r²SCAN, half a hole": 532.42, "LAK, whole hole": 532.3}, "mean_energy_eV": {"r²SCAN, whole hole": 538.7, "r²SCAN, half a hole": 539.14, "LAK, whole hole": 538.61}}, "absorption_with_the_defect": {"cross-section_in_Mb_at_every_0.5_eV_from_528_eV": {"r²SCAN, whole hole": "0.00 0.00 0.00 0.00 0.00 0.00 0.00 0.00 0.00 0.02 0.05 0.13 0.26 0.45 0.65 0.82 0.86 0.88 0.95 0.97 0.96 1.02 1.18 1.35 1.50 1.28 0.88 0.59 0.42 0.38 0.38 0.38 0.40 0.38 0.34 0.38 0.42 0.43 0.44 0.43 0.39", "r²SCAN, half a hole": "0.00 0.00 0.00 0.00 0.00 0.00 0.00 0.00 0.01 0.03 0.07 0.14 0.23 0.33 0.45 0.59 0.68 0.74 0.79 0.82 0.86 0.94 1.04 1.07 1.08 1.10 1.30 1.44 1.16 0.86 0.69 0.62 0.56 0.47 0.47 0.52 0.53 0.55 0.55 0.51 0.47", "LAK, whole hole": "0.00 0.00 0.00 0.00 0.00 0.00 0.00 0.00 0.00 0.02 0.05 0.12 0.27 0.46 0.65 0.80 0.87 0.90 0.96 0.96 0.95 0.99 1.12 1.28 1.43 1.26 0.88 0.58 0.42 0.38 0.38 0.38 0.39 0.37 0.34 0.38 0.41 0.42 0.42 0.41 0.38"}, "peaks_in_eV_(and_Mb)": {"r²SCAN, whole hole": "540.0 (1.50)", "r²SCAN, half a hole": "541.4 (1.45), 546.8 (0.56)", "LAK, whole hole": "540.0 (1.43), 546.5 (0.42)"}, "edge_eV": {"r²SCAN, whole hole": 533.96, "r²SCAN, half a hole": 534.1, "LAK, whole hole": 533.95}, "mean_energy_eV": {"r²SCAN, whole hole": 539.88, "r²SCAN, half a hole": 540.68, "LAK, whole hole": 539.86}}, "change_from_the_perfect_film_eV": {"edge": {"r²SCAN, whole hole": 1.52, "r²SCAN, half a hole": 1.68, "LAK, whole hole": 1.65}, "mean energy": {"r²SCAN, whole hole": 1.18, "r²SCAN, half a hole": 1.54, "LAK, whole hole": 1.25}}, "run_times": ["r²SCAN ground state, with core levels and field gradients, in VASP, 2 runs (168 to 169 atoms): 530 to 550 s each on 16 vCPUs (AMD EPYC, Intel Xeon).", "r²SCAN single point with a core hole, and its absorption at that density, in VASP, 2 runs (168 to 169 atoms): 2,545 to 2,669 s each on 16 vCPUs (AMD EPYC).", "r²SCAN single point with half a core hole, and its absorption at that density, in VASP, 2 runs (168 to 169 atoms): 1,944 to 2,081 s each on 16 vCPUs (AMD EPYC).", "LAK single point with a core hole, and its absorption at that density, in VASP, 2 runs (168 to 169 atoms): 2,402 to 2,556 s each on 16 vCPUs (AMD EPYC).", "LAK ground state, with core levels and field gradients, in VASP, 2 runs (168 to 169 atoms): 528 to 611 s each on 16 vCPUs (Intel Xeon)."]}